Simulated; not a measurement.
{"material": "amorphous SiO₂/largely crystalline HfO₂ with an oxide layer of 50% Ca and 50% Po", "family": "dipole layers between amorphous silica and largely crystalline hafnia", "design": {"dopant": "Ca", "codopant": "Po", "share": 50}, "added_cations_1e14_per_cm2": {"Ca": 3.63, "Po": 3.63}, "method": "Learned potentials made this structure. NEP89 quenched the two films, and PET-MAD relaxed them, and then, with every mass set to 25 u, melted the middle of the stack at 5000 K, held it at 3200 K for 4.5 ps, cooled it to 1400 K in 9 ps and then to 100 K, and relaxed it. r²SCAN at 500 eV (PAW, Γ point, dipole correction) then relaxed it for up to 12 steps, towards 0.12 eV/Å. Atoms tagged 0 stayed where the potentials put them, and those tagged 2 moved as one body. The undoped stacks' and crystalline oxides' values were calculated beforehand in the DFT code, with the same PAW files. A threshold shift is the vacuum step of a blank, which is the same stack with a layer of HfO₂, less this stack's.", "check_against_measurements": "This method missed its check: for six elements, differences between mean shifts were 0.32 V off, where 0.25 was allowed and predicting no change gives 0.44. That supports a large change's direction, and not its size. The other quantities are unchecked. No measured shift was compared for Ca. No measured shift was compared for Po.", "limits": "There is no silicon channel, gate metal or fixed charge, and the layer was put at the interface by hand. The potentials have no explicit long-range electrostatics. PET-MAD's energies favour large dipoles more than r²SCAN's do, so it probably exaggerates differences between layers. The slab's free faces can set its gap. The melt's height is fixed by an assumed volume for each oxide, which the added thickness mostly repeats.", "note": "This is one small glass. Its step scatters from glass to glass by 0.6 to 1.2 V, depending on the layer, so only the mean of many is a prediction. A state's shares are as the DFT code divides it among the atoms, and another division would give other shares.", "zero_of_the_shifts": "The blank only adds HfO₂ to HfO₂, which should shift nothing, yet its vacuum step lies 0.26 ± 0.05 V from that of the stack with no layer, for an unknown cause. So the zero of these shifts is unsure by about that much, and those from the blank were mostly more negative than the measured ones.", "threshold_shift_of_all_cells_V": {"mean": -0.968, "standard_error": 0.074, "cells": 127, "mean_from_the_stack_with_no_layer": -0.707}, "r2SCAN": {"vacuum_step_hafnia_less_silica_eV": -0.65, "slab_gap_eV": 3.358, "highest_filled_state_shares": {"O": 0.95, "Si": 0.0, "Hf": 0.05, "Po": 0.0, "Ca": 0.0}, "lowest_empty_state_shares": {"O": 0.48, "Si": 0.03, "Hf": 0.0, "Po": 0.48, "Ca": 0.0}, "threshold_shift_V": -1.256, "largest_force_left_eV_per_angstrom": 0.329, "dopants": {"Ca": {"effective_coordination_number": 5.95, "oxygen_bond_angstrom": 2.378, "share_of_its_oxygens_on_Si": 0.52, "share_of_its_oxygens_on_Hf": 0.61}, "Po": {"effective_coordination_number": 3.75, "oxygen_bond_angstrom": 2.082, "share_of_its_oxygens_on_Si": 0.53, "share_of_its_oxygens_on_Hf": 0.47}}, "Si_O_Si_bridges": 40, "oxygens_on_one_Si": 16, "O_O_bonds": 0}, "structure_from_the_learned_potentials": {"cell_angstrom": [10.5, 10.5, 29.0], "elements": "O O O O O Si O Si O O O O Si O Si O Si O Si O O O O Si O Si Si Si O Si O O O Si O Si Si O Si Si O O Si O O Si O Si O O O O O O O Si Si O O O O Si O O O O O O Si O O Si O Hf O O O O Hf Hf O O Hf O O Hf O O Hf O Hf O O O O O Hf O Hf O O O O O O O Hf O O O Hf Hf Hf O O Hf O Hf Hf O O O Hf Hf Hf O O O O O O Hf Hf Hf O O Hf O O O O O O Hf Po O Po O O O O Ca O O O Po O Ca Ca O O Ca Po O", "tags": "00010111010101100110000000010110111000000010110111001100010111111011110112222121121122112121222212112222122121122112121222111122211211121111121211111111111111111111", "positions_angstrom": [[1.98, 3.914, 7.88], [7.871, 2.614, 7.998], [5.545, 5.747, 6.502], [5.186, 8.047, 10.431], [4.013, 0.08, 5.922], [8.285, 10.088, 10.679], [5.895, 4.436, 10.558], [1.356, 5.889, 11.43], [9.98, 6.447, 5.12], [4.419, 0.624, 16.599], [4.756, 4.007, 8.27], [7.011, 0.181, 14.609], [0.583, 4.335, 8.61], [7.03, 9.729, 9.726], [3.683, 7.446, 10.117], [0.914, 9.46, 8.86], [7.845, 2.907, 6.383], [8.821, 4.751, 12.679], [2.317, 10.11, 9.369], [8.814, 4.104, 5.862], [8.344, 1.584, 5.548], [6.611, 7.559, 8.179], [1.002, 4.284, 5.467], [5.262, 9.753, 6.538], [1.362, 9.98, 6.346], [8.335, 0.04, 6.07], [10.143, 5.045, 5.961], [10.048, 4.625, 16.116], [5.351, 8.254, 5.915], [4.441, 4.96, 15.873], [9.077, 8.718, 11.014], [2.798, 0.661, 8.174], [0.928, 5.05, 10.066], [8.1, 0.788, 13.551], [2.083, 3.086, 14.438], [9.176, 7.733, 5.759], [5.084, 4.227, 6.7], [10.095, 8.07, 7.056], [2.203, 3.553, 6.292], [0.196, 9.522, 7.411], [6.27, 3.27, 6.132], [4.989, 9.603, 8.125], [1.947, 4.683, 14.3], [9.394, 0.018, 7.325], [9.027, 0.788, 9.841], [4.551, 4.714, 9.656], [2.123, 1.965, 5.987], [5.012, 3.96, 11.911], [3.48, 8.169, 17.783], [7.943, 2.406, 13.262], [6.756, 10.362, 6.409], [8.835, 9.25, 5.141], [2.65, 6.912, 11.273], [9.557, 0.431, 14.168], [10.26, 2.956, 8.783], [2.582, 0.539, 6.574], [6.294, 7.138, 6.632], [3.034, 8.648, 9.347], [7.734, 7.048, 5.951], [5.674, 6.086, 15.66], [8.504, 3.135, 10.68], [9.025, 3.179, 12.251], [10.48, 2.582, 12.541], [1.692, 4.938, 12.701], [2.381, 0.29, 10.802], [10.331, 5.324, 7.563], [3.59, 4.181, 10.893], [4.011, 6.165, 9.201], [8.852, 2.322, 9.311], [4.636, 2.546, 12.507], [3.7, 4.014, 5.884], [5.947, 8.733, 9.13], [10.392, 4.734, 17.727], [1.786, 7.371, 22.352], [5.284, 0.688, 23.88], [0.036, 1.001, 22.053], [5.283, 3.495, 23.817], [6.608, 0.072, 18.942], [8.787, 2.121, 22.347], [3.973, 9.292, 16.086], [1.828, 7.64, 20.24], [1.784, 0.688, 23.875], [3.534, 3.892, 19.766], [7.706, 6.969, 13.532], [5.288, 8.748, 23.826], [5.287, 7.372, 22.356], [1.436, 9.945, 19.128], [1.778, 4.846, 19.567], [3.537, 10.037, 23.451], [5.299, 8.044, 20.03], [0.038, 10.039, 23.449], [8.935, 4.857, 19.878], [3.536, 1.002, 22.059], [8.786, 5.936, 23.877], [5.281, 5.934, 23.879], [7.04, 8.78, 21.874], [1.902, 1.239, 18.358], [0.036, 6.254, 22.057], [8.545, 1.165, 18.61], [4.291, 9.866, 14.035], [1.784, 5.935, 23.873], [3.536, 6.255, 22.057], [1.782, 3.495, 23.812], [7.035, 6.256, 22.064], [7.586, 7.921, 17.97], [3.529, 3.525, 21.862], [0.033, 4.784, 23.442], [9.01, 10.03, 19.725], [0.036, 8.775, 21.871], [10.434, 7.502, 18.111], [0.094, 3.659, 19.698], [3.532, 4.785, 23.443], [5.285, 2.12, 22.35], [8.54, 0.064, 16.933], [7.006, 2.509, 18.182], [7.037, 10.038, 23.455], [5.277, 2.43, 20.19], [1.785, 2.12, 22.344], [7.222, 8.872, 19.735], [1.789, 8.746, 23.821], [8.785, 3.496, 23.816], [0.031, 3.526, 21.859], [0.547, 1.665, 14.797], [6.959, 3.915, 19.724], [0.05, 8.639, 19.712], [5.83, 8.719, 16.273], [7.034, 3.529, 21.864], [7.036, 1.006, 22.066], [8.788, 8.747, 23.829], [8.776, 5.651, 16.095], [1.788, 2.335, 20.221], [7.034, 4.786, 23.448], [5.202, 1.432, 18.335], [3.382, 8.885, 19.683], [8.763, 7.485, 20.223], [8.791, 0.689, 23.877], [8.818, 6.192, 18.318], [5.17, 4.991, 19.891], [3.471, 2.624, 18.184], [2.271, 8.644, 15.083], [3.816, 5.223, 17.336], [3.545, 8.778, 21.87], [0.106, 6.812, 11.902], [8.787, 7.374, 22.357], [2.538, 9.357, 13.191], [3.778, 0.242, 19.199], [7.761, 9.097, 15.84], [0.83, 5.312, 15.329], [3.312, 5.393, 14.762], [5.555, 5.06, 12.973], [7.782, 0.149, 12.099], [5.445, 6.675, 18.053], [1.984, 0.739, 13.568], [7.088, 5.239, 18.222], [9.875, 3.139, 15.564], [8.57, 6.723, 11.677], [5.216, 3.595, 15.516], [4.334, 1.754, 14.554], [2.189, 2.327, 11.824], [8.678, 2.376, 20.267], [1.46, 0.997, 16.421], [1.82, 6.296, 17.701], [7.048, 5.06, 14.464], [10.449, 2.03, 18.423]]}, "structure_after_r2SCAN": {"cell_angstrom": [10.5, 10.5, 29.0], "elements": "O O O O O Si O Si O O O O Si O Si O Si O Si O O O O Si O Si Si Si O Si O O O Si O Si Si O Si Si O O Si O O Si O Si O O O O O O O Si Si O O O O Si O O O O O O Si O O Si O Hf O O O O Hf Hf O O Hf O O Hf O O Hf O Hf O O O O O Hf O Hf O O O O O O O Hf O O O Hf Hf Hf O O Hf O Hf Hf O O O Hf Hf Hf O O O O O O Hf Hf Hf O O Hf O O O O O O Hf Po O Po O O O O Ca O O O Po O Ca Ca O O Ca Po O", "tags": "00010111010101100110000000010110111000000010110111001100010111111011110112222121121122112121222212112222122121122112121222111122211211121111121211111111111111111111", "positions_angstrom": [[1.98, 3.914, 7.88], [7.871, 2.614, 7.998], [5.545, 5.747, 6.502], [5.232, 8.006, 10.407], [4.013, 0.08, 5.922], [8.151, 10.309, 10.753], [5.796, 4.755, 10.453], [1.242, 6.063, 11.305], [9.98, 6.447, 5.12], [4.134, 1.205, 16.371], [4.756, 4.007, 8.27], [6.557, 0.743, 14.436], [0.583, 4.335, 8.61], [7.105, 9.671, 9.689], [3.664, 7.576, 10.123], [0.914, 9.46, 8.86], [7.845, 2.907, 6.383], [8.627, 5.117, 12.505], [2.199, 10.3, 9.436], [8.814, 4.104, 5.862], [8.344, 1.584, 5.548], [6.611, 7.559, 8.179], [1.002, 4.284, 5.467], [5.262, 9.753, 6.538], [1.362, 9.98, 6.346], [8.335, 0.04, 6.07], [10.143, 5.045, 5.961], [9.788, 5.117, 15.89], [5.351, 8.254, 5.915], [4.257, 5.433, 15.649], [9.012, 9.091, 11.376], [2.798, 0.661, 8.174], [0.868, 5.116, 10.012], [7.714, 1.221, 13.398], [1.802, 3.36, 14.356], [9.176, 7.733, 5.759], [5.084, 4.227, 6.7], [10.095, 8.07, 7.056], [2.203, 3.553, 6.292], [0.196, 9.522, 7.411], [6.27, 3.27, 6.132], [4.989, 9.603, 8.125], [1.739, 4.949, 14.172], [9.394, 0.018, 7.325], [8.962, 0.931, 9.897], [4.462, 4.929, 9.519], [2.123, 1.965, 5.987], [4.882, 4.264, 11.779], [3.12, 8.761, 17.58], [7.629, 2.837, 13.084], [6.756, 10.362, 6.409], [8.835, 9.25, 5.141], [2.593, 6.992, 11.201], [9.117, 0.819, 14.072], [10.26, 2.956, 8.783], [2.582, 0.539, 6.574], [6.294, 7.138, 6.632], [3.104, 8.994, 9.738], [7.734, 7.048, 5.951], [5.466, 6.578, 15.361], [8.401, 3.392, 10.55], [8.808, 3.538, 12.141], [10.217, 2.897, 12.508], [1.462, 5.101, 12.569], [2.031, 0.658, 10.756], [10.331, 5.324, 7.563], [3.483, 4.439, 10.75], [3.886, 6.377, 9.029], [8.82, 2.432, 9.315], [4.524, 2.833, 12.338], [3.7, 4.014, 5.884], [5.959, 8.734, 9.12], [10.083, 5.33, 17.489], [1.475, 8.051, 22.067], [4.972, 1.368, 23.595], [-0.276, 1.681, 21.769], [4.971, 4.175, 23.533], [6.294, 0.729, 18.686], [8.476, 2.801, 22.062], [3.543, 9.893, 15.911], [1.507, 8.276, 19.965], [1.472, 1.368, 23.59], [3.232, 4.538, 19.484], [7.558, 7.357, 13.313], [4.976, 9.428, 23.541], [4.976, 8.052, 22.072], [1.145, 10.598, 18.967], [1.484, 5.49, 19.259], [3.226, 10.716, 23.167], [4.996, 8.696, 19.754], [-0.274, 10.718, 23.165], [8.643, 5.511, 19.622], [3.224, 1.682, 21.775], [8.475, 6.615, 23.592], [4.97, 6.614, 23.595], [6.729, 9.46, 21.59], [1.618, 1.847, 18.13], [-0.276, 6.934, 21.773], [8.252, 1.813, 18.321], [3.862, 10.349, 13.836], [1.473, 6.614, 23.588], [3.224, 6.935, 21.772], [1.471, 4.175, 23.528], [6.724, 6.936, 21.78], [7.275, 8.57, 17.668], [3.218, 4.204, 21.578], [-0.278, 5.464, 23.157], [8.708, 10.67, 19.42], [-0.276, 9.455, 21.587], [10.131, 8.145, 17.818], [-0.193, 4.292, 19.426], [3.22, 5.465, 23.159], [4.973, 2.8, 22.066], [8.143, 0.643, 16.671], [6.716, 3.157, 17.9], [6.726, 10.718, 23.171], [4.968, 3.095, 19.896], [1.473, 2.8, 22.059], [6.906, 9.538, 19.472], [1.478, 9.426, 23.536], [8.473, 4.176, 23.531], [-0.281, 4.206, 21.574], [0.182, 2.023, 14.662], [6.662, 4.562, 19.438], [-0.254, 9.274, 19.441], [5.389, 9.245, 16.053], [6.722, 4.209, 21.58], [6.725, 1.686, 21.781], [8.476, 9.427, 23.544], [8.553, 6.185, 15.772], [1.484, 2.997, 19.943], [6.723, 5.465, 23.164], [4.901, 2.09, 18.062], [3.059, 9.538, 19.45], [8.446, 8.132, 19.92], [8.479, 1.369, 23.592], [8.542, 6.823, 18.08], [4.872, 5.644, 19.583], [3.152, 3.258, 17.898], [1.919, 8.97, 14.942], [3.557, 5.836, 17.039], [3.233, 9.458, 21.585], [0.014, 7.057, 11.641], [8.476, 8.054, 22.072], [2.144, 9.677, 13.064], [3.478, 0.89, 18.941], [7.348, 9.623, 15.692], [0.643, 5.699, 15.138], [3.135, 5.665, 14.479], [5.37, 5.368, 12.843], [7.379, 0.542, 11.962], [5.124, 7.307, 17.789], [1.404, 0.968, 13.385], [6.813, 5.889, 17.922], [9.556, 3.619, 15.382], [8.46, 7.068, 11.522], [5.075, 4.058, 15.453], [4.573, 2.123, 14.392], [1.981, 2.642, 11.83], [8.364, 3.03, 19.97], [1.139, 1.328, 16.253], [1.537, 6.944, 17.384], [6.871, 5.511, 14.303], [10.16, 2.655, 18.147]]}, "run_times": ["melt and quench of 2 cells with the learned potential PET-MAD, 64 runs (164 atoms): 1,978 to 8,835 s each on 4 vCPUs (AMD EPYC, Intel Xeon).", "r²SCAN relaxation, 127 runs (164 atoms): 495 to 2,556 s each on 16 vCPUs (AMD EPYC, Intel Xeon).", "HSE06 single point, 4 runs (164 atoms): 1,406 to 2,789 s each on 16 vCPUs (Intel Xeon)."]}